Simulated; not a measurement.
{"formula": "WCo5Al4", "space_group": "P4/mmm", "property": "relaxed structure and formation energy", "method": {"name": "r²SCAN", "program": "dft", "known_error": "On magnetic metals in our tests, it missed measured formation enthalpies by 0.08 eV per atom and volumes by 2% on average. Its competing phases and elements may have used any of our builds. Put on one zero, their energies agreed within 0.13 meV per atom in nine of ten, but about one magnetic run in fifty ended in another state."}, "notes": ["A learned potential took the relaxation's first steps, and DFT finished it. No distortion of lower symmetry was looked for, except any that an order of spins or orbitals brings, so the crystal may be unstable against one.", "The values with spin–orbit coupling rest on a further run, with no atom moved and the spins started along c. All the others leave it out.", "The hull is built from a list of measured and predicted phases of these elements, in the same method. Most of those were relaxed by a learned potential and then loosely by DFT, which in a few left the potential's cell as it was.", "In our tests the cohesive energies of 22 transition metals missed by 0.4 eV per atom on average, and a compound carries its elements' errors in proportion.", "The states at the Fermi level are averaged over about 0.1 eV.", "A label such as Co1 counts that element's sites, in the structure's order.", "The formation energy is relative to bcc W, ferromagnetic fcc Co (lower in r²SCAN than its usual form) and fcc Al.", "Our list of phases has no other structure of this formula, so none was compared.", "r²SCAN puts the magnetic metals Cr, Fe and Co too low in energy beside many of their compounds, so one that has been made can seem unstable, most of all where that element is among its competing phases. In our tests, the formation energies of CoSb, Co₂P, Zr₂Co, HfCo₂, FeGe, FeSi and Cr₃Si lay about 0.1 to 0.2 eV per atom above measured ones, but those of Pt's alloys with Cr or Fe (CrPt₃, FePt, FePt₃ and Fe₃Pt) lay about as far below.", "r²SCAN can give a metal moments that are too large, or that the real one lacks, and can choose the wrong order."], "structure": {"cell": {"a": 2.795, "c": 15.094}, "sites": [["W", "1a", 0, 0, 0], ["Co", "1d", 0.5, 0.5, 0.5], ["Co", "2h", 0.5, 0.5, 0.113], ["Co", "2h", 0.5, 0.5, 0.3087], ["Al", "2g", 0, 0, 0.2131], ["Al", "2g", 0, 0, 0.4043]], "relaxed_in": "r²SCAN", "before_relaxation": {"source": "a calculated one from the Alexandria database", "space_group": "P4/mmm", "cell": {"a": 2.799, "c": 15.155}, "sites": [["W", "1a", 0, 0, 0], ["Co", "1d", 0.5, 0.5, 0.5], ["Co", "2h", 0.5, 0.5, 0.115], ["Co", "2h", 0.5, 0.5, 0.3089], ["Al", "2g", 0, 0, 0.2118], ["Al", "2g", 0, 0, 0.4041]]}}, "values": {"formation_energy_eV_per_atom": -0.401, "energy_above_hull_meV_per_atom": 29, "cohesive_energy_eV_per_atom": 5.0, "band_gap_eV": 0.0, "states_at_fermi_level_per_eV_per_atom": 0.24, "unenhanced_sommerfeld_coefficient_mJ_per_K2_per_mol_of_atoms": 0.58, "density_g_per_cm3": 8.26, "volume_Å3_per_atom": 11.8, "magnetic_order": "antiferromagnetic", "kind_of_order_is_decided_in_this_method": true, "net_moment_μB_per_formula_unit": 0.0, "formation_energy_with_spin_orbit_eV_per_atom": -0.398, "band_gap_with_spin_orbit_eV": 0.0, "states_at_fermi_level_with_spin_orbit_per_eV_per_atom": 0.25, "dimensions_of_bonding": 3, "is_polar": false, "nearest_neighbours_Å": {"Co–Al": 2.45, "W–Co": 2.61}, "neighbours": {"W": "8 Co at 2.61 Å and 4 W at 2.80 Å [cuboctahedron]", "Co1": "8 Al at 2.45 Å and 4 Co at 2.80 Å", "Co2": "4 Al at 2.49 Å, 4 W at 2.61 Å and 4 Co at 2.80 Å", "Co3": "8 Al at 2.45 Å and 4 Co at 2.80 Å", "Al1": "8 Co (4 at 2.45 and 4 at 2.49 Å) and 4 Al at 2.80 Å", "Al2": "8 Co at 2.45 Å and 4 Al at 2.80 Å"}, "shortest_distances_of_other_pairs_Å": {"W–Al": 3.22}, "lowest_mixture_of_other_formulas": [{"formula": "CoAl", "space_group": "Pm-3m", "share_of_atoms": 0.8, "formation_energy_eV_per_atom": -0.537, "structure_is_from": "the Materials Project"}, {"formula": "Co", "share_of_atoms": 0.1}, {"formula": "W", "share_of_atoms": 0.1}], "energy_above_that_mixture_meV_per_atom": 29}, "notes_on_the_results": {"notes": ["Its electrons could fill whole bands, but these overlap the next by at least 1.47 eV."]}, "run_times": {"relaxation_and_ground_state": ["The learned potential PET-OMat, first guess at the structure, which DFT may not use (10 atoms): 14 s on 4 vCPUs (AMD EPYC).", "r²SCAN single point, 21 runs: from 10 s (10 atoms, 324 k-points, light settings) to 49 s (20 atoms, 162 k-points, spin-polarised, light settings) on 4 vCPUs (AMD EPYC), summing to 10 min.", "r²SCAN single point, 15 runs (20 atoms, spin-polarised): from 11 s (196 k-points, light settings) to 61 s (200 k-points, light settings) on 16 vCPUs, summing to 5.8 min.", "r²SCAN relaxation, 6 runs (spin-polarised): from 15 s (10 atoms, 507 k-points, 5 steps) to 98 s (20 atoms, 180 k-points, 12 steps) on 16 vCPUs (AMD EPYC), summing to 3.3 min.", "r²SCAN single point with band energies (20 atoms, 400 k-points, bands at 119 k-points, spin-polarised): 43 s on 16 vCPUs (AMD EPYC).", "r²SCAN single point with density of states (20 atoms, 81 k-points, 648-point k-mesh for the density of states, spin-polarised): 18 s on 16 vCPUs (AMD EPYC).", "r²SCAN+SOC single point with density of states (20 atoms, 81 k-points, 648-point k-mesh for the density of states): 43 s on 16 vCPUs (AMD EPYC).", "Together these used 3.6 vCPU-hours."]}}